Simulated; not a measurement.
{"formula": "Ca2SiS4", "space_group": "Ama2", "property": "electric field gradients and quadrupole couplings", "method": {"name": "r²SCAN", "program": "dft", "known_error": "In our tests on 74 crystals, 83 quadrupole couplings of various elements lay typically 10% from the measured ones, and within 25% four times in five, though small ones can be far off."}, "notes": ["The gradients are for atoms at rest. Vzz is the tensor's principal value of largest size. A coupling is the size of eQVzz/h, for the isotope's tabulated quadrupole moment Q (Stone, IAEA, INDC(NDS)-0833, 2021). A site's number counts its element's sites in the structure's order.", "The remaining notes are on the crystal's structure and ground state.", "The gap in r²SCAN is typically 20 to 30% too narrow, by our tests."], "caution": "The crystal's structure or ground state is in some doubt; see the notes after the results.", "values": {"sites": {"Ca1": {"Vzz_1e21_V_per_m2": -2.87, "asymmetry": 0.09, "isotope": "43Ca", "quadrupole_coupling_size_MHz": 2.83, "highest_NQR_line_MHz": 0.606}, "Ca2": {"Vzz_1e21_V_per_m2": -3.88, "asymmetry": 0.08, "isotope": "43Ca", "quadrupole_coupling_size_MHz": 3.83, "highest_NQR_line_MHz": 0.82}, "Si": {"Vzz_1e21_V_per_m2": 0.63, "asymmetry": 0.65}, "S1": {"Vzz_1e21_V_per_m2": 10.8, "asymmetry": 0.05, "Vzz_axis": "towards a neighbouring Si", "isotope": "33S", "quadrupole_coupling_size_MHz": 18.1, "highest_NQR_line_MHz": 9.06}, "S2": {"Vzz_1e21_V_per_m2": 9.71, "asymmetry": 0.33, "Vzz_axis": "towards a neighbouring Si", "isotope": "33S", "quadrupole_coupling_size_MHz": 16.3, "highest_NQR_line_MHz": 8.3}, "S3": {"Vzz_1e21_V_per_m2": 9.93, "asymmetry": 0.16, "Vzz_axis": "towards a neighbouring Si", "isotope": "33S", "quadrupole_coupling_size_MHz": 16.7, "highest_NQR_line_MHz": 8.36}}}, "structure": {"cell": {"a": 9.447, "b": 9.845, "c": 6.836}, "sites": [["Ca", "4a", 0, 0, 0], ["Ca", "4b", 0.25, 0.1885, 0.4451], ["Si", "4b", 0.25, 0.2695, 0.9593], ["S", "4b", 0.25, 0.0787, 0.8093], ["S", "4b", 0.25, 0.4268, 0.7433], ["S", "8c", 0.0671, 0.2739, 0.1395]], "relaxed_in": "r²SCAN", "starting_structure": "a calculated one from the Open Quantum Materials Database"}, "ground_state": {"method": "r²SCAN", "program": "dft", "energy_above_hull_meV_per_atom": 38, "magnetic_order": "none"}, "notes_on_the_results": {"notes": ["By Löwdin's projections, S1's p orbital along the axis of Vzz holds 1.39 electrons, and the two across it 1.70 each on average; S2's p orbital along the axis of Vzz holds 1.38 electrons, and the two across it 1.72 each on average; S3's p orbital along the axis of Vzz holds 1.38 electrons, and the two across it 1.71 each on average. These counts move charge from anions to cations, so they compare only between sites with like neighbours, and to about 0.03 electron. In our tests such counts followed large changes of a gradient, but not always those of about 10%.", "The remaining notes are on the crystal's structure and ground state.", "The crystal lies 38 meV per atom above another structure of this formula, one from the Materials Project in space group Pnma."]}, "run_times": {"this_property": ["r²SCAN single point with electric field gradients (14 atoms, 144 k-points): 28 s on 4 vCPUs (AMD EPYC).", "r²SCAN single point (14 atoms, 144 k-points): 29 s on 4 vCPUs (AMD EPYC).", "Together these used 3.8 vCPU-minutes."]}}